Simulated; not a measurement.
{"formula": "Gd2Cu(SeO3)4", "space_group": "P2_1/c", "property": "electric field gradients and quadrupole couplings", "method": {"name": "r²SCAN+U (U = 3 eV on Cu)", "program": "dft", "known_error": "In our tests on 74 crystals, none a known magnet or with a U, 83 quadrupole couplings lay typically 10% from the measured ones, but small ones can be far off, and in four salts with nearly degenerate d orbitals Fe's Mössbauer splittings were mostly 1.6 to 3 times too large."}, "notes": ["The gradients are for atoms at rest. Vzz is the tensor's principal value of largest size. A coupling is the size of eQVzz/h, for the isotope's tabulated quadrupole moment Q (Stone, IAEA, INDC(NDS)-0833, 2021). A site's number counts its element's sites in the structure's order.", "Spin–orbit coupling is left out, which can move the gradients at and beside Gd. In our tests it moved some heavy elements' by next to nothing, and Bi's in Bi₂Se₃ by over half.", "The gradient at Gd is less sure than the known error says: in our tests on three metals, Gd's was 0.4 to 1.6 times the measured one.", "The gradients are those of the magnetic state, whose order, uneven filling of the orbitals or slight distortion can give a site a gradient or an asymmetry that the structure's symmetry forbids. Where it makes a site's atoms differ, the largest is given. An NQR line leaves out the hyperfine field of that order, which would split it.", "The remaining notes are on the crystal's structure and ground state.", "In our tests on ten oxides and oxychlorides of divalent Cu, the gap in r²SCAN with a U missed measured ones by 0.4 eV on average, and was from 1.0 too narrow to 0.4 too wide.", "r²SCAN+U can choose the wrong magnetic order, or give one to a crystal that really has none."], "caution": "The crystal's structure or ground state is in some doubt; see the notes after the results.", "structure": {"cell": {"a": 10.563, "b": 6.92, "c": 8.163, "beta": 110.38}, "sites": [["Gd", "4e", 0.417, 0.1619, 0.2641], ["Cu", "2a", 0, 0, 0], ["Se", "4e", 0.1374, 0.1652, 0.3799], ["Se", "4e", 0.3124, 0.6764, 0.364], ["O", "4e", 0.0563, 0.1189, 0.825], ["O", "4e", 0.1548, 0.1126, 0.182], ["O", "4e", 0.3025, 0.2243, 0.4731], ["O", "4e", 0.3429, 0.6139, 0.573], ["O", "4e", 0.3919, 0.5076, 0.2802], ["O", "4e", 0.4382, 0.6511, 0.9096]], "relaxed_in": "r²SCAN+U (U = 3 eV on Cu)", "starting_structure": "a measured one from the Crystallography Open Database"}, "values": {"sites": {"Gd": {"Vzz_1e21_V_per_m2": 13.7, "asymmetry": 0.39, "isotope": "155Gd", "quadrupole_coupling_size_MHz": 422, "highest_NQR_line_MHz": 216}, "Cu": {"Vzz_1e21_V_per_m2": -8.05, "asymmetry": 0.15, "Vzz_axis": "at 89° to its shortest bond (to O)", "isotope": "63Cu", "quadrupole_coupling_size_MHz": 42.8, "highest_NQR_line_MHz": 21.5}, "Se1": {"Vzz_1e21_V_per_m2": -35.8, "asymmetry": 0.13}, "Se2": {"Vzz_1e21_V_per_m2": -36.5, "asymmetry": 0.09}, "O1": {"Vzz_1e21_V_per_m2": 13.1, "asymmetry": 0.45, "isotope": "17O", "quadrupole_coupling_size_MHz": 8.13, "highest_NQR_line_MHz": 2.35}, "O2": {"Vzz_1e21_V_per_m2": 12.9, "asymmetry": 0.54, "isotope": "17O", "quadrupole_coupling_size_MHz": 7.99, "highest_NQR_line_MHz": 2.28}, "O3": {"Vzz_1e21_V_per_m2": 13.8, "asymmetry": 0.3, "isotope": "17O", "quadrupole_coupling_size_MHz": 8.53, "highest_NQR_line_MHz": 2.52}, "O4": {"Vzz_1e21_V_per_m2": 13.9, "asymmetry": 0.2, "isotope": "17O", "quadrupole_coupling_size_MHz": 8.59, "highest_NQR_line_MHz": 2.56}, "O5": {"Vzz_1e21_V_per_m2": 13.8, "asymmetry": 0.28, "isotope": "17O", "quadrupole_coupling_size_MHz": 8.52, "highest_NQR_line_MHz": 2.52}, "O6": {"Vzz_1e21_V_per_m2": 13.2, "asymmetry": 0.06, "isotope": "17O", "quadrupole_coupling_size_MHz": 8.16, "highest_NQR_line_MHz": 2.45}}}, "ground_state": {"method": "r²SCAN+U", "program": "dft", "energy_above_hull_meV_per_atom": 0, "magnetic_order": "ferrimagnetic", "kind_of_order_is_decided_in_this_method": false}, "notes_on_the_results": {"notes": ["By Löwdin's projections, Cu's d orbitals hold 9.27 electrons, and dxy + dx²−y² − (dxz + dyz)/2 − dz² is −0.62, with z along the axis of Vzz. These counts move charge from anions to cations, so they compare only between sites with like neighbours, and to about 0.03 electron. A positive imbalance makes Vzz more positive, but uneven p orbitals, which aren't counted, often outweigh it.", "The remaining notes are on the crystal's structure and ground state.", "The magnetic order is undecided, since the lowest states are too close to rank with confidence.", "The electrons with a U may settle in several states, and this is the lowest that a search found in this cell."]}, "run_times": {"this_property": ["r²SCAN+U single point with electric field gradients (38 atoms, 72 k-points, spin-polarised): 2.0 min on 16 vCPUs (AMD EPYC).", "r²SCAN+U single point (38 atoms, 72 k-points, spin-polarised): 2.6 min on 16 vCPUs (AMD EPYC).", "Together these used 74 vCPU-minutes."]}}